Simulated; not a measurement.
{"material": "amorphous SiO₂/largely crystalline HfO₂ with an oxide layer of 75% Ge and 25% Dy", "family": "dipole layers between amorphous silica and largely crystalline hafnia", "design": {"dopant": "Dy", "codopant": "Ge", "share": 75}, "added_cations_1e14_per_cm2": {"Dy": 1.81, "Ge": 5.44}, "method": "Learned potentials made this structure. NEP89 quenched the two films, and PET-MAD relaxed them, and then, with every mass set to 25 u, melted the middle of the stack at 5000 K, held it at 3200 K for 4.5 ps, cooled it to 1400 K in 9 ps and then to 100 K, and relaxed it. r²SCAN in our DFT code at 500 eV (PAW, Γ point, dipole correction) then relaxed it for up to 12 steps, towards 0.12 eV/Å. Atoms tagged 0 stayed where the potentials put them, and those tagged 2 moved as one body. The undoped stacks' and crystalline oxides' values were calculated beforehand in our DFT code, with the same PAW files. A threshold shift is the vacuum step of a blank, which is the same stack with a layer of HfO₂, less this stack's. The learned potential is poor for open 4f shells, so it melted Y in place of Dy, and only the DFT relaxation tells the two apart. There Dy is trivalent, with its 4f electrons held in the core, so their levels are left out of the gap.", "check_against_measurements": "This method missed its check: for six elements, differences between mean shifts were 0.32 V off, where 0.25 was allowed and predicting no change gives 0.44. That supports a large change's direction, and not its size. The other quantities are unchecked. Measured with Dy alone, in other stacks: about −0.25 V from a 1 nm cap, of which an unknown share reached the interface (Van Elshocht et al., Journal of Vacuum Science and Technology B 27, 209, 2009). No measured shift was compared for Ge.", "limits": "There is no silicon channel, gate metal or fixed charge, and the layer was put at the interface by hand. The potentials have no explicit long-range electrostatics. PET-MAD's energies favour large dipoles more than r²SCAN's do, so it probably exaggerates differences between layers. The slab's free faces can set its gap. The melt's height is fixed by an assumed volume for each oxide, which the added thickness mostly repeats.", "note": "This is one small glass. Its step scatters from glass to glass by 0.6 to 1.2 V, depending on the layer, so only the mean of many is a prediction. A state's shares are as our DFT code divides it among the atoms, and another division would give other shares.", "caution": "Some of these results are doubtful; see the notes after them.", "zero_of_the_shifts": "The blank only adds HfO₂ to HfO₂, which should shift nothing, yet its vacuum step lies 0.26 ± 0.05 V from that of the stack with no layer, for an unknown cause. So the zero of these shifts is unsure by about that much, and those from the blank were mostly more negative than the measured ones. This layer's mean shift is negative from the blank and positive from the stack with no layer, so the calculation doesn't show which way it moves a threshold.", "threshold_shift_of_all_cells_V": {"mean": -0.14, "standard_error": 0.072, "cells": 127, "mean_from_the_stack_with_no_layer": 0.128}, "r2SCAN": {"vacuum_step_hafnia_less_silica_eV": -1.917, "slab_gap_eV": 3.985, "highest_filled_state_shares": {"O": 0.93, "Si": 0.03, "Hf": 0.0, "Ge": 0.01, "Dy": 0.03}, "lowest_empty_state_shares": {"O": 0.56, "Si": 0.01, "Hf": 0.21, "Ge": 0.2, "Dy": 0.02}, "threshold_shift_V": 0.088, "largest_force_left_eV_per_angstrom": 0.569, "dopants": {"Dy": {"effective_coordination_number": 5.13, "oxygen_bond_angstrom": 2.275, "share_of_its_oxygens_on_Si": 0.4, "share_of_its_oxygens_on_Hf": 0.4}, "Ge": {"effective_coordination_number": 4.14, "oxygen_bond_angstrom": 1.784, "share_of_its_oxygens_on_Si": 0.2, "share_of_its_oxygens_on_Hf": 0.6}}, "Si_O_Si_bridges": 43, "oxygens_on_one_Si": 10, "O_O_bonds": 0}, "structure_from_the_learned_potentials": {"cell_angstrom": [10.5, 10.5, 29.0], "elements": "O O Si O O Si O O O O Si Si O Si O O Si Si Si O Si O O O Si Si O O O O Si Si O O O O Si O O O O O Si O Si Si O Si O O O O Si O O O O O O O O Si O Si Si Si O O Si O O O O O Hf O O O O O O Hf Hf Hf Hf O Hf Hf O O O O O O O Hf O Hf O O O O O O Hf O Hf Hf O O Hf O Hf O O O O O Hf Hf Hf O O Hf O O O Hf O O O Hf Hf O O Hf O O O O Hf Hf O O O O O O Ge O O O Ge Ge O O Ge O O O O Dy Ge O Ge Dy O", "tags": "10011100110111100111001010010100011010000001010000110001011001111111010121122121211112211111222221211221122211222122111111112222111221221211222211111111111111111111111", "positions_angstrom": [[6.296, 8.032, 12.653], [4.109, 6.675, 7.461], [1.584, 4.051, 7.985], [1.213, 2.81, 11.771], [6.836, 5.608, 11.305], [1.347, 4.329, 11.172], [2.352, 7.379, 5.708], [8.678, 5.124, 7.602], [6.023, 1.943, 12.658], [8.944, 3.529, 9.728], [1.629, 8.667, 6.429], [7.065, 6.64, 12.548], [4.306, 9.977, 13.709], [1.746, 8.677, 9.628], [9.39, 10.081, 12.196], [1.655, 8.47, 8.055], [7.398, 9.168, 8.518], [2.814, 9.463, 13.248], [9.472, 9.998, 10.557], [2.396, 5.28, 12.01], [3.836, 0.393, 6.286], [2.869, 3.189, 7.517], [9.582, 5.661, 16.209], [0.127, 3.354, 7.82], [3.007, 6.707, 11.525], [7.943, 5.652, 6.238], [7.91, 9.407, 5.418], [2.513, 1.523, 10.088], [6.96, 10.434, 7.597], [1.996, 7.302, 10.419], [5.672, 6.67, 7.881], [6.789, 10.482, 5.977], [5.194, 10.15, 5.736], [3.098, 9.551, 9.819], [1.624, 2.629, 19.053], [5.534, 3.272, 6.643], [2.328, 1.614, 11.716], [0.074, 8.82, 5.941], [6.182, 8.06, 8.577], [6.534, 6.389, 6.55], [7.602, 4.289, 5.365], [2.514, 9.981, 6.034], [3.943, 3.288, 6.287], [3.148, 7.888, 12.709], [9.007, 8.393, 6.143], [9.109, 0.838, 13.164], [3.984, 0.674, 7.892], [2.973, 6.073, 6.455], [8.116, 2.613, 7.268], [3.692, 1.853, 5.532], [3.514, 2.145, 12.648], [1.726, 4.337, 9.598], [9.042, 3.619, 8.116], [3.614, 4.779, 5.633], [7.008, 1.477, 5.332], [4.415, 6.28, 10.854], [8.846, 6.849, 5.591], [10.403, 5.02, 11.435], [8.827, 2.134, 12.213], [8.65, 8.45, 7.742], [5.913, 5.393, 8.849], [3.652, 0.537, 9.476], [9.604, 1.019, 9.998], [8.649, 2.193, 10.586], [5.742, 2.121, 11.088], [5.551, 5.178, 10.432], [0.305, 9.219, 10.128], [5.167, 3.619, 10.682], [7.038, 2.917, 6.102], [8.047, 9.445, 9.976], [1.665, 5.462, 7.206], [4.915, 0.885, 10.404], [0.408, 6.033, 23.661], [5.762, 9.19, 16.165], [2.926, 4.318, 19.578], [8.048, 7.774, 21.653], [5.327, 0.779, 21.848], [1.508, 5.797, 19.481], [8.092, 2.522, 23.607], [3.988, 9.518, 19.858], [0.402, 2.533, 23.666], [5.258, 9.539, 17.968], [2.672, 7.756, 19.524], [1.423, 0.503, 15.666], [4.682, 1.494, 14.117], [0.4, 9.536, 23.668], [6.8, 4.274, 23.234], [7.959, 7.777, 19.558], [9.212, 9.548, 19.997], [1.482, 9.634, 19.877], [9.102, 2.568, 20.125], [9.834, 4.113, 18.319], [8.048, 4.272, 21.649], [8.092, 9.519, 23.613], [5.327, 4.279, 21.844], [1.55, 7.784, 23.239], [0.077, 0.781, 21.85], [2.814, 0.74, 19.432], [2.798, 7.79, 21.652], [4.448, 0.895, 18.029], [9.839, 10.257, 16.328], [8.048, 0.771, 21.654], [5.327, 7.782, 21.846], [6.687, 2.404, 19.478], [5.62, 2.63, 17.666], [0.075, 7.784, 21.852], [4.212, 2.53, 22.134], [6.798, 7.774, 23.237], [1.883, 9.383, 14.571], [5.771, 6.174, 16.313], [1.548, 0.784, 23.242], [8.097, 6.018, 23.608], [9.463, 2.528, 22.136], [7.271, 0.896, 17.381], [5.651, 2.527, 23.661], [2.843, 9.535, 23.612], [4.258, 7.642, 18.089], [3.876, 2.514, 20.046], [8.052, 4.172, 19.458], [0.102, 9.537, 18.366], [0.041, 6.175, 18.067], [1.616, 5.689, 16.778], [0.593, 2.386, 16.421], [8.012, 0.869, 19.512], [2.799, 4.282, 21.648], [2.848, 6.034, 23.603], [2.846, 2.537, 23.61], [9.465, 6.028, 22.135], [3.033, 1.442, 15.269], [9.258, 7.859, 18.062], [1.785, 0.158, 17.618], [9.461, 9.531, 22.139], [6.797, 0.774, 23.239], [6.808, 9.463, 19.21], [5.655, 6.028, 23.658], [4.215, 6.031, 22.13], [9.12, 6.003, 19.923], [0.077, 4.279, 21.85], [3.953, 6.061, 20.057], [1.265, 7.897, 18.062], [1.553, 4.281, 23.237], [4.211, 9.531, 22.137], [5.65, 9.527, 23.665], [2.798, 0.788, 21.655], [2.072, 0.048, 12.239], [6.612, 6.298, 19.084], [7.12, 4.059, 17.658], [8.674, 6.872, 12.571], [0.15, 2.57, 18.117], [0.494, 6.559, 13.915], [9.078, 4.307, 13.909], [5.671, 2.645, 15.662], [10.158, 3.027, 14.833], [0.68, 5.573, 15.345], [8.013, 0.435, 14.325], [9.803, 1.048, 18.468], [9.824, 5.65, 12.93], [7.117, 1.909, 10.269], [10.444, 1.391, 14.064], [6.576, 5.915, 13.938], [8.658, 2.594, 15.751], [5.353, 7.846, 14.545], [5.237, 6.088, 17.958], [1.057, 4.033, 14.535], [8.425, 0.794, 16.025], [7.373, 4.639, 15.507], [4.453, 4.42, 18.109]]}, "structure_after_r2SCAN": {"cell_angstrom": [10.5, 10.5, 29.0], "elements": "O O Si O O Si O O O O Si Si O Si O O Si Si Si O Si O O O Si Si O O O O Si Si O O O O Si O O O O O Si O Si Si O Si O O O O Si O O O O O O O O Si O Si Si Si O O Si O O O O O Hf O O O O O O Hf Hf Hf Hf O Hf Hf O O O O O O O Hf O Hf O O O O O O Hf O Hf Hf O O Hf O Hf O O O O O Hf Hf Hf O O Hf O O O Hf O O O Hf Hf O O Hf O O O O Hf Hf O O O O O O Ge O O O Ge Ge O O Ge O O O O Dy Ge O Ge Dy O", "tags": "10011100110111100111001010010100011010000001010000110001011001111111010121122121211112211111222221211221122211222122111111112222111221221211222211111111111111111111111", "positions_angstrom": [[6.428, 8.155, 12.61], [4.109, 6.675, 7.461], [1.584, 4.051, 7.985], [1.061, 2.816, 11.686], [7.01, 5.831, 11.14], [1.275, 4.355, 11.158], [2.352, 7.379, 5.708], [8.678, 5.124, 7.602], [5.916, 2.026, 12.673], [8.91, 3.535, 9.724], [1.629, 8.667, 6.429], [7.162, 6.743, 12.498], [4.143, 9.987, 13.601], [1.746, 8.681, 9.618], [9.356, 10.08, 12.144], [1.655, 8.47, 8.055], [7.398, 9.168, 8.518], [2.657, 9.462, 13.155], [9.459, 9.994, 10.516], [2.415, 5.242, 11.955], [3.836, 0.393, 6.286], [2.869, 3.189, 7.517], [9.714, 5.724, 16.063], [0.127, 3.354, 7.82], [3.003, 6.68, 11.486], [7.943, 5.652, 6.238], [7.91, 9.407, 5.418], [2.373, 1.502, 9.98], [6.96, 10.434, 7.597], [2.009, 7.288, 10.381], [5.672, 6.67, 7.881], [6.789, 10.482, 5.977], [5.194, 10.15, 5.736], [3.093, 9.562, 9.839], [1.113, 2.601, 18.951], [5.534, 3.272, 6.643], [2.173, 1.626, 11.6], [0.074, 8.82, 5.941], [6.182, 8.06, 8.577], [6.534, 6.389, 6.55], [7.602, 4.289, 5.365], [2.514, 9.981, 6.034], [3.943, 3.288, 6.287], [3.099, 7.881, 12.669], [9.007, 8.393, 6.143], [8.935, 0.821, 13.066], [3.984, 0.674, 7.892], [2.973, 6.073, 6.455], [8.116, 2.613, 7.268], [3.692, 1.853, 5.532], [3.379, 2.196, 12.484], [1.685, 4.366, 9.594], [9.042, 3.619, 8.116], [3.614, 4.779, 5.633], [7.008, 1.477, 5.332], [4.478, 6.341, 10.922], [8.846, 6.849, 5.591], [10.385, 5.112, 11.518], [8.685, 2.133, 12.149], [8.65, 8.45, 7.742], [5.913, 5.393, 8.849], [3.594, 0.561, 9.456], [9.54, 1.016, 9.949], [8.568, 2.185, 10.525], [5.687, 2.201, 11.084], [5.643, 5.284, 10.45], [0.307, 9.228, 10.12], [5.236, 3.752, 10.773], [7.038, 2.917, 6.102], [8.031, 9.427, 9.978], [1.665, 5.462, 7.206], [4.797, 1.003, 10.418], [-0.046, 6.058, 23.296], [5.522, 9.07, 15.952], [2.374, 4.424, 19.118], [7.595, 7.799, 21.287], [4.874, 0.804, 21.482], [1.012, 5.964, 19.426], [7.639, 2.547, 23.242], [3.548, 9.538, 19.533], [-0.051, 2.558, 23.301], [4.842, 9.527, 17.656], [2.225, 7.784, 19.192], [1.124, 0.514, 15.426], [4.431, 1.491, 13.985], [-0.053, 9.56, 23.303], [6.347, 4.298, 22.869], [7.478, 7.81, 19.216], [8.755, 9.548, 19.652], [1.031, 9.596, 19.562], [8.7, 2.566, 19.736], [9.378, 4.145, 18.052], [7.595, 4.296, 21.284], [7.639, 9.544, 23.248], [4.874, 4.304, 21.479], [1.097, 7.809, 22.874], [-0.376, 0.806, 21.485], [2.396, 0.765, 19.1], [2.344, 7.815, 21.287], [4.043, 0.875, 17.694], [9.538, 10.199, 16.067], [7.594, 0.795, 21.289], [4.874, 7.807, 21.481], [6.266, 2.417, 19.2], [5.059, 2.704, 17.577], [-0.378, 7.808, 21.487], [3.759, 2.554, 21.768], [6.345, 7.799, 22.872], [1.695, 9.357, 14.444], [5.229, 6.067, 15.891], [1.095, 0.808, 22.877], [7.644, 6.043, 23.242], [9.01, 2.553, 21.771], [6.903, 0.773, 17.113], [5.198, 2.552, 23.296], [2.39, 9.56, 23.247], [3.788, 7.676, 17.706], [3.496, 2.599, 19.576], [7.603, 4.182, 19.125], [-0.312, 9.494, 18.035], [-0.389, 6.204, 17.94], [1.538, 5.29, 17.057], [0.23, 2.379, 16.344], [7.562, 0.821, 19.167], [2.345, 4.306, 21.283], [2.395, 6.059, 23.237], [2.392, 2.562, 23.245], [9.012, 6.052, 21.77], [2.738, 1.446, 15.06], [8.827, 7.861, 17.77], [1.423, 0.144, 17.367], [9.008, 9.555, 21.774], [6.344, 0.799, 22.874], [6.317, 9.49, 18.983], [5.201, 6.052, 23.293], [3.762, 6.055, 21.765], [8.631, 6.026, 19.592], [-0.376, 4.303, 21.485], [3.506, 6.082, 19.671], [0.86, 7.855, 17.677], [1.1, 4.306, 22.872], [3.758, 9.556, 21.772], [5.197, 9.552, 23.3], [2.345, 0.813, 21.29], [1.932, 0.071, 12.165], [6.137, 6.412, 18.649], [6.654, 4.071, 17.355], [8.757, 6.94, 12.808], [-0.353, 2.56, 18.009], [0.747, 6.424, 14.008], [8.947, 4.339, 13.905], [5.274, 2.678, 15.509], [9.903, 3.048, 14.794], [0.829, 5.375, 15.446], [7.767, 0.383, 14.125], [9.356, 0.983, 18.169], [9.892, 5.676, 13.086], [7.03, 1.912, 10.224], [10.221, 1.407, 13.986], [6.406, 5.883, 13.691], [8.314, 2.536, 15.569], [5.15, 7.8, 14.266], [4.763, 6.135, 17.554], [0.946, 3.893, 14.504], [8.115, 0.74, 15.826], [6.763, 4.34, 15.142], [4.036, 4.474, 17.803]]}, "notes_on_the_results": {"known_limit": "Where our DFT code holds a lanthanide's 4f shell in the core, it uses pslibrary's PAW files with an added f projector. That projector was set by agreement with VASP, so a repeat in VASP isn't wholly independent. "}, "run_times": ["melt and quench of 2 cells with the learned potential PET-MAD, 64 runs (167 atoms): 2,056 to 4,812 s each on 4 vCPUs (AMD EPYC, Intel Xeon).", "r²SCAN relaxation in our DFT code, 127 runs (167 atoms): 103 to 2,742 s each on 16 vCPUs (AMD EPYC, Intel Xeon).", "HSE06 single point in our DFT code, 4 runs (167 atoms): 572 to 2,752 s each on 16 vCPUs (AMD EPYC, Intel Xeon)."]}